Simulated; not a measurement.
{"series": "Ions by the loss of X from Co(CO)2X, in the gas", "what_changes": "the ligand X", "about": "These values are gathered from the members' own records, and the series may have further members that aren't given here. A pair of members is compared in the methods that have both. The methods disagree on it if two put it in opposite orders, each by more than any stated margin, and it's otherwise too close to tell if one is within that margin. Signs are counted likewise. A percentage is null where the mean size is within the margin. Agreement between methods doesn't show that they're right.", "quantities": [{"quantity": "the threshold at 0 K of dissociative attachment, with the electron on what is lost, in eV", "methods_and_checks": ["A threshold is the least energy that an electron has to bring for the parts at rest, with no barrier or resonance calculated, and a negative one means that the step gives out energy. Single points in PySCF, in a triple-zeta basis with diffuse functions (quadruple zeta for CCSD(T)), on ωB97X-D3(BJ) structures, with a shared spin–orbit shift and, unless the value is vertical, zero-point energy. A member may never have been made. Each ion has the lowest form that any start reached. Other isomers weren't searched for, and may lie lower. Thresholds of attachment aren't checked against measurements."], "members": [{"member": "e⁻ + CoCp(CO)2 → Co(CO)2 + Cp⁻ (X = Cp)", "note": "ωB97M-V is 0.80 eV from CCSD(T) for this value, so the main value is unsure. In the reference determinant of B2GP-PLYP-D3(BJ), Co(CO)2 is a mixture of spins (⟨S²⟩ is 0.92, against 0.75 for a pure doublet), which makes B2GP-PLYP-D3(BJ) less sure.", "ωB97M-V": 1.55, "PBE0-D3(BJ)": 1.65, "r²SCAN-D4": 2.09, "B2GP-PLYP-D3(BJ)": 1.99, "CCSD(T)": 2.35}, {"member": "e⁻ + Co(MeCp)(CO)2 → Co(CO)2 + MeCp⁻ (X = MeCp, methylcyclopentadienyl)", "note": "In the reference determinant of B2GP-PLYP-D3(BJ), Co(CO)2 is a mixture of spins (⟨S²⟩ is 0.92, against 0.75 for a pure doublet), which makes B2GP-PLYP-D3(BJ) less sure.", "ωB97M-V": 1.7, "PBE0-D3(BJ)": 1.8, "r²SCAN-D4": 2.25, "B2GP-PLYP-D3(BJ)": 2.21}, {"member": "e⁻ + Co(allyl)(CO)2 → Co(CO)2 + allyl⁻ (X = allyl, allyl)", "note": "ωB97M-V is 0.72 eV from CCSD(T) for this value, so the main value is unsure. In the reference determinant of B2GP-PLYP-D3(BJ), Co(CO)2 is a mixture of spins (⟨S²⟩ is 0.92, against 0.75 for a pure doublet), which makes B2GP-PLYP-D3(BJ) less sure.", "ωB97M-V": 1.89, "PBE0-D3(BJ)": 2.04, "r²SCAN-D4": 2.45, "B2GP-PLYP-D3(BJ)": 2.44, "CCSD(T)": 2.61}, {"member": "e⁻ + CoH(CO)2 → Co(CO)2 + H⁻ (X = H)", "note": "The double hybrid lies 0.74 eV outside the other functionals' range for this value. Either side may be wrong, as where one determinant describes a species badly. In the reference determinant of B2GP-PLYP-D3(BJ), Co(CO)2 is a mixture of spins (⟨S²⟩ is 0.92, against 0.75 for a pure doublet), which makes B2GP-PLYP-D3(BJ) less sure.", "ωB97M-V": 1.48, "PBE0-D3(BJ)": 1.57, "r²SCAN-D4": 1.51, "B2GP-PLYP-D3(BJ)": 0.74, "CCSD(T)": 1.27}, {"member": "e⁻ + CoMe(CO)2 → Co(CO)2 + CH3⁻ (X = Me)", "note": "The double hybrid lies 0.93 eV outside the other functionals' range for this value. Either side may be wrong, as where one determinant describes a species badly. In the reference determinant of B2GP-PLYP-D3(BJ), Co(CO)2 is a mixture of spins (⟨S²⟩ is 0.92, against 0.75 for a pure doublet), which makes B2GP-PLYP-D3(BJ) less sure.", "ωB97M-V": 1.91, "PBE0-D3(BJ)": 2.0, "r²SCAN-D4": 1.91, "B2GP-PLYP-D3(BJ)": 0.98, "CCSD(T)": 1.69}, {"member": "e⁻ + Co(SiH3)(CO)2 → Co(CO)2 + SiH3⁻ (X = SiH3, silyl)", "note": "The methods disagree on the spin of Co(SiH3)(CO)2: the singlet is lower in r²SCAN-D4 and B2GP-PLYP-D3(BJ), by up to 0.77 eV. The relaxed Co(SiH3)(CO)2 is taken as the triplet in every method. The double hybrid lies 0.75 eV outside the other functionals' range for this value. Either side may be wrong, as where one determinant describes a species badly. Its own record has more doubts.", "ωB97M-V": 0.54, "PBE0-D3(BJ)": 0.61, "r²SCAN-D4": 0.52, "B2GP-PLYP-D3(BJ)": -0.22, "CCSD(T)": 0.33}, {"member": "e⁻ + Co(SiCl3)(CO)2 → Co(CO)2 + SiCl3⁻ (X = SiCl3, trichlorosilyl)", "note": "The methods disagree on the spin of Co(SiCl3)(CO)2: the singlet is lower in r²SCAN-D4 and B2GP-PLYP-D3(BJ), by up to 0.83 eV. The relaxed Co(SiCl3)(CO)2 is taken as the triplet in every method. The double hybrid lies 0.80 eV outside the other functionals' range for this value. Either side may be wrong, as where one determinant describes a species badly. Its own record has more doubts.", "ωB97M-V": -0.72, "PBE0-D3(BJ)": -0.63, "r²SCAN-D4": -0.62, "B2GP-PLYP-D3(BJ)": -1.51}, {"member": "e⁻ + CoF(CO)2 → Co(CO)2 + F⁻ (X = F)", "note": "The double hybrid lies 1.16 eV outside the other functionals' range for this value. Either side may be wrong, as where one determinant describes a species badly. In the reference determinant of B2GP-PLYP-D3(BJ), CoF(CO)2 is a mixture of spins (⟨S²⟩ is 2.24, against 2.00 for a pure triplet), which makes B2GP-PLYP-D3(BJ) less sure. Its own record has more doubts.", "ωB97M-V": 1.36, "PBE0-D3(BJ)": 1.37, "r²SCAN-D4": 1.42, "B2GP-PLYP-D3(BJ)": 0.2, "CCSD(T)": 1.15}, {"member": "e⁻ + CoCl(CO)2 → Co(CO)2 + Cl⁻ (X = Cl)", "note": "The double hybrid lies 0.87 eV outside the other functionals' range for this value. Either side may be wrong, as where one determinant describes a species badly. In the reference determinant of B2GP-PLYP-D3(BJ), Co(CO)2 is a mixture of spins (⟨S²⟩ is 0.92, against 0.75 for a pure doublet), which makes B2GP-PLYP-D3(BJ) less sure.", "ωB97M-V": 0.37, "PBE0-D3(BJ)": 0.39, "r²SCAN-D4": 0.33, "B2GP-PLYP-D3(BJ)": -0.54, "CCSD(T)": 0.14}, {"member": "e⁻ + CoBr(CO)2 → Co(CO)2 + Br⁻ (X = Br)", "note": "The double hybrid lies 0.82 eV outside the other functionals' range for this value. Either side may be wrong, as where one determinant describes a species badly. In the reference determinant of B2GP-PLYP-D3(BJ), Co(CO)2 is a mixture of spins (⟨S²⟩ is 0.92, against 0.75 for a pure doublet), which makes B2GP-PLYP-D3(BJ) less sure.", "ωB97M-V": 0.12, "PBE0-D3(BJ)": 0.14, "r²SCAN-D4": 0.05, "B2GP-PLYP-D3(BJ)": -0.77, "CCSD(T)": -0.14}, {"member": "e⁻ + CoI(CO)2 → Co(CO)2 + I⁻ (X = I)", "note": "The double hybrid lies 0.76 eV outside the other functionals' range for this value. Either side may be wrong, as where one determinant describes a species badly. In the reference determinant of B2GP-PLYP-D3(BJ), Co(CO)2 is a mixture of spins (⟨S²⟩ is 0.92, against 0.75 for a pure doublet), which makes B2GP-PLYP-D3(BJ) less sure.", "ωB97M-V": -0.18, "PBE0-D3(BJ)": -0.15, "r²SCAN-D4": -0.26, "B2GP-PLYP-D3(BJ)": -1.02, "CCSD(T)": -0.44}], "agreement": {"margin": 0.05, "all methods": {"on_each_member's_sign": {"agree": 8, "disagree": 3}, "on_each_pair's_order": {"agree": 52, "disagree": 2, "too_close_to_tell": 1}}, "PBE0-D3(BJ) against ωB97M-V": {"on_each_member's_sign": {"agree": 11, "disagree": 0}, "on_each_pair's_order": {"agree": 54, "disagree": 0, "too_close_to_tell": 1}, "mean_difference": 0.07, "mean_absolute_difference_as_percent_of_the_mean_size": 6.5, "mean_absolute_difference_in_changes_between_members_as_percent_of_their_mean_size": 4.8}, "r²SCAN-D4 against ωB97M-V": {"on_each_member's_sign": {"agree": 10, "disagree": 0, "too_close_to_tell": 1}, "on_each_pair's_order": {"agree": 52, "disagree": 2, "too_close_to_tell": 1}, "mean_difference": 0.148, "mean_absolute_difference_as_percent_of_the_mean_size": 17.3, "mean_absolute_difference_in_changes_between_members_as_percent_of_their_mean_size": 26.2}, "B2GP-PLYP-D3(BJ) against ωB97M-V": {"on_each_member's_sign": {"agree": 8, "disagree": 3}, "on_each_pair's_order": {"agree": 52, "disagree": 2, "too_close_to_tell": 1}, "mean_difference": -0.502, "mean_absolute_difference_as_percent_of_the_mean_size": 72.1, "mean_absolute_difference_in_changes_between_members_as_percent_of_their_mean_size": 63.6}, "CCSD(T) against ωB97M-V": {"on_each_member's_sign": {"agree": 8, "disagree": 1}, "on_each_pair's_order": {"agree": 34, "disagree": 1, "too_close_to_tell": 1}, "mean_difference": -0.00889, "mean_absolute_difference_as_percent_of_the_mean_size": 33.2, "mean_absolute_difference_in_changes_between_members_as_percent_of_their_mean_size": 42.6}}}, {"quantity": "the threshold at 0 K of dissociative ionisation, in eV", "methods_and_checks": ["A threshold is the least energy that an electron has to bring for the parts at rest, with no barrier or resonance calculated, and a negative one means that the step gives out energy. Single points in PySCF, in a triple-zeta basis with diffuse functions (quadruple zeta for CCSD(T)), on ωB97X-D3(BJ) structures, with a shared spin–orbit shift and, unless the value is vertical, zero-point energy. A member may never have been made. Each ion has the lowest form that any start reached. Other isomers weren't searched for, and may lie lower. The check that follows covers only the members that are marked as within it. On 16 measured thresholds of dissociative ionisation (of halomethanes, three hydrides and three carbonyls), ωB97M-V is off by a mean of 0.25 eV (2.1%), which passes the limit of 3% that was set beforehand, as do its trends."], "members": [{"member": "e⁻ + CoCp(CO)2 → Co(CO)2⁺ + Cp + 2 e⁻ (X = Cp)", "note": "ωB97M-V is 1.33 eV from CCSD(T) for this value, so the main value is unsure. CCSD(T) is unsure, since its triples move it by 1.55 eV for this value.", "ωB97M-V": 9.99, "PBE0-D3(BJ)": 10.23, "r²SCAN-D4": 11.12, "B2GP-PLYP-D3(BJ)": 11.57, "CCSD(T)": 11.32}, {"member": "e⁻ + Co(MeCp)(CO)2 → Co(CO)2⁺ + MeCp + 2 e⁻ (X = MeCp, methylcyclopentadienyl)", "ωB97M-V": 9.96, "PBE0-D3(BJ)": 10.2, "r²SCAN-D4": 11.09, "B2GP-PLYP-D3(BJ)": 11.61}, {"member": "e⁻ + Co(allyl)(CO)2 → Co(CO)2⁺ + allyl + 2 e⁻ (X = allyl, allyl)", "note": "ωB97M-V is 1.20 eV from CCSD(T) for this value, so the main value is unsure. CCSD(T) is unsure, since its triples move it by 1.56 eV for this value.", "ωB97M-V": 9.03, "PBE0-D3(BJ)": 9.29, "r²SCAN-D4": 10.13, "B2GP-PLYP-D3(BJ)": 10.65, "CCSD(T)": 10.23}, {"member": "e⁻ + CoH(CO)2 → Co(CO)2⁺ + H + 2 e⁻ (X = H)", "ωB97M-V": 8.9, "PBE0-D3(BJ)": 9.01, "r²SCAN-D4": 9.53, "B2GP-PLYP-D3(BJ)": 8.99, "CCSD(T)": 9.14}, {"member": "e⁻ + CoMe(CO)2 → Co(CO)2⁺ + CH3 + 2 e⁻ (X = Me)", "ωB97M-V": 8.61, "PBE0-D3(BJ)": 8.78, "r²SCAN-D4": 9.12, "B2GP-PLYP-D3(BJ)": 8.68, "CCSD(T)": 8.9}, {"member": "e⁻ + Co(SiH3)(CO)2 → Co(CO)2⁺ + SiH3 + 2 e⁻ (X = SiH3, silyl)", "note": "The methods disagree on the spin of Co(SiH3)(CO)2: the singlet is lower in r²SCAN-D4 and B2GP-PLYP-D3(BJ), by up to 0.77 eV. The relaxed Co(SiH3)(CO)2 is taken as the triplet in every method.", "ωB97M-V": 8.64, "PBE0-D3(BJ)": 8.78, "r²SCAN-D4": 9.13, "B2GP-PLYP-D3(BJ)": 8.77, "CCSD(T)": 8.85}, {"member": "e⁻ + Co(SiCl3)(CO)2 → Co(CO)2⁺ + SiCl3 + 2 e⁻ (X = SiCl3, trichlorosilyl)", "note": "The methods disagree on the spin of Co(SiCl3)(CO)2: the singlet is lower in r²SCAN-D4 and B2GP-PLYP-D3(BJ), by up to 0.83 eV. The relaxed Co(SiCl3)(CO)2 is taken as the triplet in every method.", "ωB97M-V": 8.96, "PBE0-D3(BJ)": 9.02, "r²SCAN-D4": 9.4, "B2GP-PLYP-D3(BJ)": 9.08}, {"member": "e⁻ + CoF(CO)2 → Co(CO)2⁺ + F + 2 e⁻ (X = F)", "note": "In the reference determinant of B2GP-PLYP-D3(BJ), CoF(CO)2 is a mixture of spins (⟨S²⟩ is 2.24, against 2.00 for a pure triplet), which makes B2GP-PLYP-D3(BJ) less sure.", "ωB97M-V": 11.35, "PBE0-D3(BJ)": 11.45, "r²SCAN-D4": 12.04, "B2GP-PLYP-D3(BJ)": 11.3, "CCSD(T)": 11.64}, {"member": "e⁻ + CoCl(CO)2 → Co(CO)2⁺ + Cl + 2 e⁻ (X = Cl)", "ωB97M-V": 10.61, "PBE0-D3(BJ)": 10.77, "r²SCAN-D4": 11.24, "B2GP-PLYP-D3(BJ)": 10.71, "CCSD(T)": 10.81}, {"member": "e⁻ + CoBr(CO)2 → Co(CO)2⁺ + Br + 2 e⁻ (X = Br)", "ωB97M-V": 10.0, "PBE0-D3(BJ)": 10.25, "r²SCAN-D4": 10.71, "B2GP-PLYP-D3(BJ)": 10.21, "CCSD(T)": 10.27}, {"member": "e⁻ + CoI(CO)2 → Co(CO)2⁺ + I + 2 e⁻ (X = I)", "ωB97M-V": 9.4, "PBE0-D3(BJ)": 9.67, "r²SCAN-D4": 10.08, "B2GP-PLYP-D3(BJ)": 9.64, "CCSD(T)": 9.65}], "agreement": {"margin": 0.05, "all methods": {"on_each_member's_sign": {"agree": 11, "disagree": 0}, "on_each_pair's_order": {"agree": 44, "disagree": 7, "too_close_to_tell": 4}}, "PBE0-D3(BJ) against ωB97M-V": {"on_each_member's_sign": {"agree": 11, "disagree": 0}, "on_each_pair's_order": {"agree": 50, "disagree": 0, "too_close_to_tell": 5}, "mean_difference": 0.182, "mean_absolute_difference_as_percent_of_the_mean_size": 1.9, "mean_absolute_difference_in_changes_between_members_as_percent_of_their_mean_size": 8.6}, "r²SCAN-D4 against ωB97M-V": {"on_each_member's_sign": {"agree": 11, "disagree": 0}, "on_each_pair's_order": {"agree": 49, "disagree": 1, "too_close_to_tell": 5}, "mean_difference": 0.74, "mean_absolute_difference_as_percent_of_the_mean_size": 7.7, "mean_absolute_difference_in_changes_between_members_as_percent_of_their_mean_size": 28.7}, "B2GP-PLYP-D3(BJ) against ωB97M-V": {"on_each_member's_sign": {"agree": 11, "disagree": 0}, "on_each_pair's_order": {"agree": 45, "disagree": 6, "too_close_to_tell": 4}, "mean_difference": 0.524, "mean_absolute_difference_as_percent_of_the_mean_size": 5.6, "mean_absolute_difference_in_changes_between_members_as_percent_of_their_mean_size": 70.1}, "CCSD(T) against ωB97M-V": {"on_each_member's_sign": {"agree": 9, "disagree": 0}, "on_each_pair's_order": {"agree": 31, "disagree": 2, "too_close_to_tell": 3}, "mean_difference": 0.476, "mean_absolute_difference_as_percent_of_the_mean_size": 4.9, "mean_absolute_difference_in_changes_between_members_as_percent_of_their_mean_size": 38.1}}}, {"quantity": "the threshold at 0 K of dissociative attachment, with the electron on what remains, in eV", "methods_and_checks": ["A threshold is the least energy that an electron has to bring for the parts at rest, with no barrier or resonance calculated, and a negative one means that the step gives out energy. Single points in PySCF, in a triple-zeta basis with diffuse functions (quadruple zeta for CCSD(T)), on ωB97X-D3(BJ) structures, with a shared spin–orbit shift and, unless the value is vertical, zero-point energy. A member may never have been made. Each ion has the lowest form that any start reached. Other isomers weren't searched for, and may lie lower. Thresholds of attachment aren't checked against measurements."], "members": [{"member": "e⁻ + CoCp(CO)2 → Co(CO)2⁻ + Cp (X = Cp)", "note": "The methods disagree on the spin of Co(CO)2⁻: the triplet is lower in B2GP-PLYP-D3(BJ), by up to 0.11 eV. The relaxed Co(CO)2⁻ is taken as the singlet in every method. ωB97M-V is 0.90 eV from CCSD(T) for this value, so the main value is unsure. Its own record has more doubts.", "ωB97M-V": 2.64, "PBE0-D3(BJ)": 2.5, "r²SCAN-D4": 2.74, "B2GP-PLYP-D3(BJ)": 4.29, "CCSD(T)": 3.54}, {"member": "e⁻ + Co(MeCp)(CO)2 → Co(CO)2⁻ + MeCp (X = MeCp, methylcyclopentadienyl)", "note": "The methods disagree on the spin of Co(CO)2⁻: the triplet is lower in B2GP-PLYP-D3(BJ), by up to 0.11 eV. The relaxed Co(CO)2⁻ is taken as the singlet in every method. The double hybrid lies 1.61 eV outside the other functionals' range for this value. Either side may be wrong, as where one determinant describes a species badly. Its own record has more doubts.", "ωB97M-V": 2.62, "PBE0-D3(BJ)": 2.46, "r²SCAN-D4": 2.71, "B2GP-PLYP-D3(BJ)": 4.32}, {"member": "e⁻ + Co(allyl)(CO)2 → Co(CO)2⁻ + allyl (X = allyl, allyl)", "note": "The methods disagree on the spin of Co(CO)2⁻: the triplet is lower in B2GP-PLYP-D3(BJ), by up to 0.11 eV. The relaxed Co(CO)2⁻ is taken as the singlet in every method. ωB97M-V is 0.77 eV from CCSD(T) for this value, so the main value is unsure. Its own record has more doubts.", "ωB97M-V": 1.69, "PBE0-D3(BJ)": 1.56, "r²SCAN-D4": 1.76, "B2GP-PLYP-D3(BJ)": 3.36, "CCSD(T)": 2.46}, {"member": "e⁻ + CoH(CO)2 → Co(CO)2⁻ + H (X = H)", "note": "The methods disagree on the spin of Co(CO)2⁻: the triplet is lower in B2GP-PLYP-D3(BJ), by up to 0.11 eV. The relaxed Co(CO)2⁻ is taken as the singlet in every method. In ωB97M-V, Co(CO)2⁻ is a mixture of spins (⟨S²⟩ is 1.20, against 0.00 for a pure singlet), and no energy is corrected for that.", "ωB97M-V": 1.55, "PBE0-D3(BJ)": 1.28, "r²SCAN-D4": 1.16, "B2GP-PLYP-D3(BJ)": 1.7, "CCSD(T)": 1.36}, {"member": "e⁻ + CoMe(CO)2 → Co(CO)2⁻ + CH3 (X = Me)", "note": "The methods disagree on the spin of Co(CO)2⁻: the triplet is lower in B2GP-PLYP-D3(BJ), by up to 0.11 eV. The relaxed Co(CO)2⁻ is taken as the singlet in every method. In ωB97M-V, Co(CO)2⁻ is a mixture of spins (⟨S²⟩ is 1.20, against 0.00 for a pure singlet), and no energy is corrected for that.", "ωB97M-V": 1.27, "PBE0-D3(BJ)": 1.05, "r²SCAN-D4": 0.75, "B2GP-PLYP-D3(BJ)": 1.39, "CCSD(T)": 1.12}, {"member": "e⁻ + Co(SiH3)(CO)2 → Co(CO)2⁻ + SiH3 (X = SiH3, silyl)", "note": "The methods disagree on the spin of Co(SiH3)(CO)2: the singlet is lower in r²SCAN-D4 and B2GP-PLYP-D3(BJ), by up to 0.77 eV. The relaxed Co(SiH3)(CO)2 is taken as the triplet in every method. The methods disagree on the spin of Co(CO)2⁻: the triplet is lower in B2GP-PLYP-D3(BJ), by up to 0.11 eV. The relaxed Co(CO)2⁻ is taken as the singlet in every method. Its own record has more doubts.", "ωB97M-V": 1.29, "PBE0-D3(BJ)": 1.04, "r²SCAN-D4": 0.76, "B2GP-PLYP-D3(BJ)": 1.48, "CCSD(T)": 1.08}, {"member": "e⁻ + Co(SiCl3)(CO)2 → Co(CO)2⁻ + SiCl3 (X = SiCl3, trichlorosilyl)", "note": "The methods disagree on the spin of Co(SiCl3)(CO)2: the singlet is lower in r²SCAN-D4 and B2GP-PLYP-D3(BJ), by up to 0.83 eV. The relaxed Co(SiCl3)(CO)2 is taken as the triplet in every method. The methods disagree on the spin of Co(CO)2⁻: the triplet is lower in B2GP-PLYP-D3(BJ), by up to 0.11 eV. The relaxed Co(CO)2⁻ is taken as the singlet in every method. Its own record has more doubts.", "ωB97M-V": 1.62, "PBE0-D3(BJ)": 1.28, "r²SCAN-D4": 1.03, "B2GP-PLYP-D3(BJ)": 1.79}, {"member": "e⁻ + CoF(CO)2 → Co(CO)2⁻ + F (X = F)", "note": "The methods disagree on the spin of Co(CO)2⁻: the triplet is lower in B2GP-PLYP-D3(BJ), by up to 0.11 eV. The relaxed Co(CO)2⁻ is taken as the singlet in every method. In the reference determinant of B2GP-PLYP-D3(BJ), CoF(CO)2 is a mixture of spins (⟨S²⟩ is 2.24, against 2.00 for a pure triplet), which makes B2GP-PLYP-D3(BJ) less sure. Its own record has more doubts.", "ωB97M-V": 4.0, "PBE0-D3(BJ)": 3.72, "r²SCAN-D4": 3.67, "B2GP-PLYP-D3(BJ)": 4.01, "CCSD(T)": 3.87}, {"member": "e⁻ + CoCl(CO)2 → Co(CO)2⁻ + Cl (X = Cl)", "note": "The methods disagree on the spin of Co(CO)2⁻: the triplet is lower in B2GP-PLYP-D3(BJ), by up to 0.11 eV. The relaxed Co(CO)2⁻ is taken as the singlet in every method. In ωB97M-V, Co(CO)2⁻ is a mixture of spins (⟨S²⟩ is 1.20, against 0.00 for a pure singlet), and no energy is corrected for that.", "ωB97M-V": 3.27, "PBE0-D3(BJ)": 3.04, "r²SCAN-D4": 2.86, "B2GP-PLYP-D3(BJ)": 3.42, "CCSD(T)": 3.04}, {"member": "e⁻ + CoBr(CO)2 → Co(CO)2⁻ + Br (X = Br)", "note": "The methods disagree on the spin of Co(CO)2⁻: the triplet is lower in B2GP-PLYP-D3(BJ), by up to 0.11 eV. The relaxed Co(CO)2⁻ is taken as the singlet in every method. In ωB97M-V, Co(CO)2⁻ is a mixture of spins (⟨S²⟩ is 1.20, against 0.00 for a pure singlet), and no energy is corrected for that.", "ωB97M-V": 2.66, "PBE0-D3(BJ)": 2.52, "r²SCAN-D4": 2.34, "B2GP-PLYP-D3(BJ)": 2.92, "CCSD(T)": 2.5}, {"member": "e⁻ + CoI(CO)2 → Co(CO)2⁻ + I (X = I)", "note": "The methods disagree on the spin of Co(CO)2⁻: the triplet is lower in B2GP-PLYP-D3(BJ), by up to 0.11 eV. The relaxed Co(CO)2⁻ is taken as the singlet in every method. In ωB97M-V, Co(CO)2⁻ is a mixture of spins (⟨S²⟩ is 1.20, against 0.00 for a pure singlet), and no energy is corrected for that.", "ωB97M-V": 2.06, "PBE0-D3(BJ)": 1.94, "r²SCAN-D4": 1.71, "B2GP-PLYP-D3(BJ)": 2.35, "CCSD(T)": 1.87}], "agreement": {"margin": 0.05, "all methods": {"on_each_member's_sign": {"agree": 11, "disagree": 0}, "on_each_pair's_order": {"agree": 44, "disagree": 8, "too_close_to_tell": 3}}, "PBE0-D3(BJ) against ωB97M-V": {"on_each_member's_sign": {"agree": 11, "disagree": 0}, "on_each_pair's_order": {"agree": 50, "disagree": 0, "too_close_to_tell": 5}, "mean_difference": -0.207, "mean_absolute_difference_as_percent_of_the_mean_size": 9.2, "mean_absolute_difference_in_changes_between_members_as_percent_of_their_mean_size": 8.5}, "r²SCAN-D4 against ωB97M-V": {"on_each_member's_sign": {"agree": 11, "disagree": 0}, "on_each_pair's_order": {"agree": 49, "disagree": 1, "too_close_to_tell": 5}, "mean_difference": -0.289, "mean_absolute_difference_as_percent_of_the_mean_size": 15.0, "mean_absolute_difference_in_changes_between_members_as_percent_of_their_mean_size": 28.5}, "B2GP-PLYP-D3(BJ) against ωB97M-V": {"on_each_member's_sign": {"agree": 11, "disagree": 0}, "on_each_pair's_order": {"agree": 45, "disagree": 6, "too_close_to_tell": 4}, "mean_difference": 0.578, "mean_absolute_difference_as_percent_of_the_mean_size": 25.8, "mean_absolute_difference_in_changes_between_members_as_percent_of_their_mean_size": 70.0}, "CCSD(T) against ωB97M-V": {"on_each_member's_sign": {"agree": 9, "disagree": 0}, "on_each_pair's_order": {"agree": 31, "disagree": 2, "too_close_to_tell": 3}, "mean_difference": 0.0456, "mean_absolute_difference_as_percent_of_the_mean_size": 14.3, "mean_absolute_difference_in_changes_between_members_as_percent_of_their_mean_size": 38.0}}}]}